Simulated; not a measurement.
{"film": "amorphous Ga₂O₃", "defect": "one added H", "method": "Plane-wave PAW DFT in VASP 6.6.1, with the potentials In_d, Ga_d_GW, Zn, O and H, at 450 eV, in a periodic amorphous cell of about 72 metal atoms, made self-consistent at the one k-point (¼, ¼, ¼). Each run begins with a rough one in PBEsol, which in a charged cell gives a BRMIX warning, as it starts from neutral atoms. Every run is a single point at a structure that r²SCAN relaxed in our DFT code, in a cell that a learned potential had quenched. A defect's structure is a minimum from a search about one site. It needn't be the lowest there, nor its charge the stable one. The cell has one defect for about 100 O, and a uniform background cancels any charge. Its O are matched to the perfect film's by the least movement, which also names any vacant site, and a distance from the defect is from the nearest of that site and its H. The O K edge is the absorption of X-rays by one O's 1s electron, in the dipole approximation, as the mean of three polarisations. The cell is made self-consistent, without spin, with a whole 1s electron or half of one taken from that O and from the cell, in the meta-GGA r²SCAN or LAK. With that density held, the empty levels are found at four special k-points. A line's energy is its level, plus the cost in total energy of the whole hole in the same functional, plus one constant for each method, which puts crystalline ZnO's highest peak at 537.6 eV, the median of seven published spectra, which span 1.1 eV. Lines are Gaussians, 1 eV wide at half height, and there are no vibrations or excitations of a second electron. Everything is for 528 to 548 eV. The edge is where the cross-section first reaches 0.25 Mb, the mean energy is weighted by it, and a peak is a maximum that stands out by 3% of the highest. An initial-state shift is the depth of r²SCAN's 1s level with no hole, less the mean in the perfect cell. For that, the levels of the half of the atoms that lie furthest from the defect are aligned with the perfect cell's. The O is the hydroxyl's, or at a vacancy the one within 4 Å whose level the vacancy changes most, up or down. It's compared with the O at the same site of the perfect film. A film's spectrum would be the mean over all its O. The initial-state shifts aren't corrected for the charged defect's periodic images or background. In, Ga and Zn count as bonded to O within 2.65, 2.35 and 2.5 Å, and to H within 2.45, 2.2 and 2.25, and H to O within 1.3.", "film's_making": "The film is modelled by 8 cubic, periodic and stoichiometric cells of 180 atoms, with no surface and no hydrogen of their own. A learned potential cooled each from a melt, at 10 K/ps from 1,900 to 700 K, at no pressure. r²SCAN relaxed the cells to zero pressure, though a cube keeps a shear stress of about 1 GPa, and aged them: it put a vacancy (neutral, and +2) or a proton at each O, or a hydride beside each metal atom, relaxed, undid that and relaxed again, and kept any form that was over 0.04 eV lower with no O–O or metal–metal bond. A wider search can still find lower ones. A sputtered or ALD film isn't made so, and its structure may differ.", "known_errors": "At three sites in r²SCAN with a whole hole, a 3×3×3 mesh in place of the four k-points changed the cross-section by 1% on average, and moved the edge and peaks by at most 0.1 eV, though a faint peak can come or go. No larger cell was tried, and no second code has repeated a spectrum.", "lab_check": "Six measured peaks of crystalline β-Ga₂O₃, In₂O₃ and Mg(OH)₂ were compared with our nearest ones. On the scale that we had fixed beforehand, from the highest peaks of ZnO and MgO, r²SCAN's with a whole hole were 1.0 eV off on average, or 30% of the peaks' spacing, which misses our bar of 15%. That matched different peaks of MgO, so after seeing the spectra we set the scale here on ZnO alone. On it the miss is 0.5 eV (15%) with a whole hole in either functional, which is no fresh test. Half a hole does as well on the oxides, but gives no separate first peak in the hydroxide. The heights weren't checked, and we found no measured spectrum of a film like these or of a defect.", "series": "O K edges: added H atoms in amorphous Ga₂O₃", "cell": {"name": "cell 6, site 102", "atoms_with_no_defect": "Ga72 O108", "side_Å": 12.91, "film's_density_g/cm³": 5.26}, "charge": "+1", "hydrogen_is": "a hydroxyl", "atoms_within_4_Å_of_the_defect_or_described_below,_by_their_numbers_in_this_cell,_xyz_in_Å": "H 180: 0.00 0.00 0.00; O 147: 0.25 -0.89 0.32; O 153: -0.28 0.86 -1.68; Ga 5: 2.40 -0.76 -0.06; Ga 18: -0.88 -2.29 -0.66; O 129: -0.08 2.25 1.19; O 168: 2.34 1.06 -0.10; Ga 39: -0.58 -1.23 2.24; Ga 62: 0.69 -0.48 -2.63; Ga 15: -2.23 0.76 -1.52; O 84: 0.54 0.23 2.75; O 155: -2.41 -1.15 -1.22; O 115: -1.81 -2.15 1.07; Ga 6: 1.79 2.21 1.21; O 174: 2.19 -1.25 -1.83; O 96: -3.04 0.83 0.24; O 102: -0.24 -2.05 -2.43; Ga 10: -0.96 1.48 2.74; Ga 48: 0.18 2.63 -2.18; O 133: 2.55 -1.73 1.47; O 91: -1.94 -0.16 2.98; Ga 11: -3.44 -1.02 0.42; O 117: 0.52 -3.66 -0.42", "about_this_form": ["A wider search in r²SCAN has since found a lower form at this site and charge."], "O": "atom 147", "is": "a hydroxyl's O", "neighbours_(and_how_many_O_each_metal_has)": "Ga at 2.05 Å (6 O), Ga at 2.12 Å (5 O), Ga at 2.19 Å (5 O); H at 0.979 Å", "from_the_defect_Å": 0.98, "in_the_perfect_film": "Ga at 1.84 Å (4 O), Ga at 1.88 Å (5 O), Ga at 1.95 Å (6 O)", "moved_from_there_Å": 0.28, "initial-state_shift_in_r²SCAN_eV": 0.8, "of_which_the_change_from_the_perfect_film_eV": 1.14, "absorption_in_the_perfect_film": {"cross-section_in_Mb_at_every_0.5_eV_from_528_eV": {"r²SCAN, whole hole": "0.00 0.00 0.00 0.00 0.00 0.00 0.00 0.01 0.04 0.10 0.24 0.51 0.82 0.95 0.98 0.91 0.82 0.92 0.95 0.94 1.00 0.98 0.89 0.84 0.77 0.69 0.64 0.61 0.53 0.41 0.35 0.32 0.30 0.28 0.29 0.31 0.32 0.30 0.30 0.34 0.36", "r²SCAN, half a hole": "0.00 0.00 0.00 0.00 0.00 0.00 0.01 0.03 0.06 0.11 0.22 0.37 0.56 0.77 0.87 0.81 0.87 0.94 0.91 0.99 1.12 1.17 1.18 1.17 1.06 0.94 0.87 0.83 0.72 0.60 0.51 0.43 0.38 0.36 0.37 0.38 0.35 0.34 0.38 0.40 0.41", "LAK, whole hole": "0.00 0.00 0.00 0.00 0.00 0.00 0.00 0.01 0.05 0.11 0.24 0.50 0.79 0.90 0.94 0.91 0.84 0.92 0.94 0.92 0.96 0.93 0.83 0.78 0.72 0.66 0.61 0.61 0.53 0.41 0.35 0.32 0.28 0.28 0.28 0.31 0.31 0.29 0.30 0.33 0.35"}, "peaks_in_eV_(and_Mb)": {"r²SCAN, whole hole": "535.0 (0.98), 538.2 (1.01)", "r²SCAN, half a hole": "534.9 (0.87), 539.2 (1.18)", "LAK, whole hole": "535.1 (0.95), 536.8 (0.96), 538.1 (0.97)"}, "edge_eV": {"r²SCAN, whole hole": 533.03, "r²SCAN, half a hole": 533.13, "LAK, whole hole": 533.03}, "mean_energy_eV": {"r²SCAN, whole hole": 538.93, "r²SCAN, half a hole": 539.46, "LAK, whole hole": 538.94}}, "absorption_with_the_defect": {"cross-section_in_Mb_at_every_0.5_eV_from_528_eV": {"r²SCAN, whole hole": "0.00 0.00 0.00 0.00 0.00 0.00 0.00 0.00 0.00 0.00 0.02 0.06 0.15 0.34 0.62 0.90 1.31 1.70 1.59 1.28 1.08 1.06 1.08 1.01 0.87 0.70 0.64 0.56 0.48 0.43 0.40 0.41 0.43 0.41 0.36 0.33 0.33 0.34 0.35 0.35 0.32", "r²SCAN, half a hole": "0.00 0.00 0.00 0.00 0.00 0.00 0.00 0.00 0.00 0.01 0.02 0.06 0.14 0.26 0.41 0.61 0.84 1.04 1.17 1.13 1.01 1.09 1.37 1.58 1.41 1.19 1.04 0.87 0.73 0.63 0.57 0.55 0.55 0.51 0.43 0.41 0.43 0.45 0.43 0.38 0.37", "LAK, whole hole": "0.00 0.00 0.00 0.00 0.00 0.00 0.00 0.00 0.00 0.00 0.02 0.06 0.15 0.32 0.58 0.86 1.28 1.75 1.69 1.27 1.02 1.00 1.00 0.93 0.82 0.67 0.62 0.57 0.50 0.45 0.42 0.41 0.42 0.42 0.36 0.33 0.33 0.34 0.34 0.34 0.32"}, "peaks_in_eV_(and_Mb)": {"r²SCAN, whole hole": "536.6 (1.73)", "r²SCAN, half a hole": "537.1 (1.18), 539.5 (1.58)", "LAK, whole hole": "536.7 (1.81)"}, "edge_eV": {"r²SCAN, whole hole": 534.3, "r²SCAN, half a hole": 534.47, "LAK, whole hole": 534.33}, "mean_energy_eV": {"r²SCAN, whole hole": 539.46, "r²SCAN, half a hole": 540.22, "LAK, whole hole": 539.48}}, "change_from_the_perfect_film_eV": {"edge": {"r²SCAN, whole hole": 1.27, "r²SCAN, half a hole": 1.34, "LAK, whole hole": 1.3}, "mean energy": {"r²SCAN, whole hole": 0.53, "r²SCAN, half a hole": 0.76, "LAK, whole hole": 0.55}}, "run_times": ["r²SCAN ground state, with core levels and field gradients, in VASP, 2 runs (180 to 181 atoms): 647 to 697 s each on 16 vCPUs (AMD EPYC).", "r²SCAN single point with a core hole, and its absorption at that density, in VASP, 2 runs (180 to 181 atoms): 2,179 to 3,039 s each on 16 vCPUs (AMD EPYC, Intel Xeon).", "r²SCAN single point with half a core hole, and its absorption at that density, in VASP, 2 runs (180 to 181 atoms): 1,963 to 2,518 s each on 16 vCPUs (Intel Xeon).", "LAK single point with a core hole, and its absorption at that density, in VASP, 2 runs (180 to 181 atoms): 2,083 to 2,397 s each on 16 vCPUs (AMD EPYC, Intel Xeon).", "LAK ground state, with core levels and field gradients, in VASP, 2 runs (180 to 181 atoms): 567 to 592 s each on 16 vCPUs (Intel Xeon)."]}